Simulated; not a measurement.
{"formula": "C14H12CuN2O8S2", "space_group": "P-1", "property": "Bader charges", "method": {"name": "r²SCAN+rVV10, with Bader's analysis of the density", "program": "our DFT code", "known_error": "In our tests on over 100 crystals, our DFT code's and VASP's mean charges of an element differed by 0.01 e in the median, and by about 0.3 e at most, in perchlorates, where our DFT code's match a calculation with all the electrons."}, "notes": ["Sites are numbered by element in the order of the structure's list, and are given only where an element's atoms differ by 0.05 e or more.", "A Bader charge is not an oxidation state: in a salt it's usually smaller, and in an alloy it also counts how the atoms share the space.", "Our own script averages the atoms' charges, and gives any maximum of the density on a bond between two like atoms of a non-metal or metalloid to those atoms.", "The remaining notes are on the crystal's structure and ground state.", "r²SCAN binds monovalent Cu in oxides too weakly against divalent Cu and the metal, by about 0.1 eV for each Cu atom in our test against measurement. So it makes Cu₂O unstable against CuO and Cu, though the real one is stable.", "Without a U, the gap in r²SCAN+rVV10 of a compound with moments on an open d shell can be several times too narrow.", "r²SCAN+rVV10 can choose the wrong magnetic order, or give one to a crystal that really has none."], "caution": "The crystal's structure or ground state is in some doubt; see the notes after the results.", "structure": {"cell": {"a": 4.892, "b": 7.911, "c": 10.329, "alpha": 96.57, "beta": 103.49, "gamma": 99.66}, "sites": [["N", "2i", 0.1969, 0.1186, 0.8709], ["H", "2i", 0.0025, 0.6845, 0.9819], ["H", "2i", 0.0905, 0.6374, 0.4789], ["H", "2i", 0.1978, 0.3693, 0.3675], ["H", "2i", 0.2719, 0.7747, 0.9286], ["H", "2i", 0.2744, 0.9246, 0.4272], ["H", "2i", 0.5054, 0.3882, 0.2093], ["Cu", "1a", 0, 0, 0], ["C", "2i", 0.2235, 0.6455, 0.4086], ["C", "2i", 0.2572, 0.2923, 0.8644], ["C", "2i", 0.2858, 0.4955, 0.3469], ["C", "2i", 0.3293, 0.809, 0.3817], ["C", "2i", 0.4371, 0.3334, 0.7705], ["C", "2i", 0.4576, 0.5046, 0.257], ["C", "2i", 0.4983, 0.8141, 0.2915], ["O", "2i", 0.0773, 0.7779, 0.9326], ["O", "2i", 0.0988, 0.9019, 0.6531], ["O", "2i", 0.1759, 0.4054, 0.9305], ["O", "2i", 0.4718, 0.0879, 0.1658], ["S", "2i", 0.325, 0.0061, 0.7624]], "relaxed_in": "r²SCAN+rVV10", "starting_structure": "a measured one from the Crystallography Open Database"}, "values": {"mean_charges_e": {"N": -1.44, "H": 0.28, "Cu": 1.26, "C": 0.17, "O": -1.3, "S": 3.1}, "charges_of_unlike_sites_e": {"H1": 0.67, "H2": 0.08, "H3": 0.1, "H4": 0.62, "H5": 0.12, "H6": 0.11, "C1": -0.02, "C2": 1.46, "C3": -0.01, "C4": 0.01, "C5": -0.01, "C6": 0.01, "C7": -0.24, "O1": -1.22, "O2": -1.36, "O3": -1.22, "O4": -1.39}, "mean_basin_volumes_Å3": {"N": 12.9, "H": 4.7, "Cu": 9.8, "C": 10.0, "O": 16.6, "S": 5.7}}, "ground_state": {"method": "r²SCAN+rVV10", "program": "our DFT code", "energy_above_hull_meV_per_atom": 260, "magnetic_order": "ferromagnetic", "kind_of_order_is_decided_in_this_method": false}, "notes_on_the_results": {"notes": ["The remaining notes are on the crystal's structure and ground state.", "The magnetic order is undecided, since the lowest states are too close to rank with confidence."]}, "run_times": {"this_property": ["Our DFT code, r²SCAN+rVV10 single point with Bader charges (39 atoms, 120 k-points, spin-polarised): 62 s on 16 vCPUs (AMD EPYC)."]}}